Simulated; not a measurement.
{"formula": "FeCo5Ge3", "space_group": "P6_3/mcm", "property": "magnetic moments under pressure", "method": {"name": "r²SCAN, from cells of slightly less and more volume with the shape and atoms relaxed, at 0 K", "program": "dft", "known_error": "In our tests of r²SCAN on three strongly magnetic metals, the net moment's fall with pressure was within 12% of the measured one in two of them, but three times too small in YFe₂, and in 29 crystals whose d ln m/d ln V was 1 or more, another meta-GGA found no magnetic order in half, and typically differed by a factor of two in the rest."}, "notes": ["The remaining notes are on the crystal's structure and ground state.", "r²SCAN puts the magnetic metals Cr, Fe and Co too low in energy beside many of their compounds, so one that has been made can seem unstable, most of all where that element is among its competing phases.", "r²SCAN can give a metal moments that are too large, or that the real one lacks, and can choose the wrong order."], "caution": "The crystal's structure or ground state is in some doubt; see the notes after the results.", "values": {"log_moment_slope_with_log_volume": 1.42, "hydrostatic_bulk_modulus_GPa": 186}, "structure": {"cell": {"a": 6.984, "c": 4.962}, "sites": [["Fe", "2b", 0, 0, 0], ["Co", "4d", "1/3", "2/3", 0], ["Co", "6g", 0.3132, 0, 0.25], ["Ge", "6g", 0.6461, 0, 0.25]], "relaxed_in": "r²SCAN", "starting_structure": "a calculated one from the Alexandria database"}, "ground_state": {"method": "r²SCAN", "program": "dft", "energy_above_hull_meV_per_atom": 145, "magnetic_order": "ferrimagnetic"}, "notes_on_the_results": {"notes": ["With 2% less and more volume (steps of 0.02 in ln V), and the shape and atoms relaxed, in the same magnetic order, the pressure changes by +3.89 and −3.54 GPa, which is a bulk modulus of 186 GPa. Each 1% of volume changes a by 0.30% and c by 0.40%.", "The integral of the spin density's size, which is 0.96 μB per atom, changes by −2.92% when squeezed and by +2.77% when stretched, so d ln m/d ln V is 1.42. The net moment changes by −0.126 and +0.113 μB per formula unit.", "The remaining notes are on the crystal's structure and ground state.", "In its magnetic order, a distortion shifts atoms by up to 0.04 Å, which is averaged out in the structure that is given."]}, "run_times": {"this_property": ["r²SCAN relaxation in a fixed cell, 5 runs (18 atoms, 490 k-points, spin-polarised): from 39 s (1 step) to 99 s (4 steps) on 16 vCPUs, summing to 4.8 min."]}}